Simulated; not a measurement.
{"formula": "SrCe5P6", "space_group": "C2/m", "property": "plasma frequency and Fermi velocity", "method": {"name": "r²SCAN+rVV10", "program": "The DFT code and BoltzTraP2 26.3.1", "known_error": "In our tests on 28 metals, its plasma frequencies missed the measured ones by 13% in the median and were mostly too high, most of all in the magnets Fe and FeSn, at 1.7 and 2.6 times the measured."}, "notes": ["BoltzTraP2 interpolated the bands from 595 irreducible k-points. The sums over the Fermi surface are at 300 K, without spin–orbit coupling. The plasma frequency is Drude's, unscreened. All electrons are taken to have one mean free path λ, which isn't calculated. Correlations that make electrons heavier are left out.", "These are the figures of the magnetic order that is given, and can change much with that order.", "Where Ce's 4f states lie at the Fermi level, their correlation can make the real velocity and plasma frequency far lower.", "The remaining notes are on the crystal's structure and ground state.", "r²SCAN leaves the 4f electron of trivalent Ce at the Fermi level, which can make an insulator a metal. A partly filled 4f shell has several states in r²SCAN, and a calculation can end in one that is up to 0.1 eV per atom above the lowest.", "r²SCAN+rVV10 can give a metal moments that are too large, or that the real one lacks, and can choose the wrong order."], "caution": "The crystal's structure or ground state is in some doubt; see the notes after the results.", "structure": {"cell": {"a": 7.262, "b": 12.571, "c": 7.259, "beta": 109.47}, "sites": [["Sr", "2a", 0, 0, 0], ["Ce", "2d", 0, 0.5, 0.5], ["Ce", "4g", 0, 0.3326, 0], ["Ce", "4h", 0, 0.1651, 0.5], ["P", "4i", 0.2591, 0, 0.7432], ["P", "8j", 0.242, 0.3276, 0.7437]], "relaxed_in": "r²SCAN+rVV10", "starting_structure": "a calculated one from the Alexandria database"}, "values": {"plasma_frequency_eV": 0.93, "rms_fermi_velocity_1e5_m_per_s": 0.65, "resistivity_times_mean_free_path_1e-16_ohm_m2": 69.1, "lowest_plasma_frequency_eV": 0.89, "highest_plasma_frequency_eV": 0.96, "resistivity_times_mean_free_path_along_best_axis_1e-16_ohm_m2": 65.2, "resistivity_times_mean_free_path_along_worst_axis_1e-16_ohm_m2": 72.1, "spin_polarisation_of_current_percent": -27}, "ground_state": {"method": "r²SCAN+rVV10", "program": "dft", "energy_above_hull_meV_per_atom": 0, "magnetic_order": "ferromagnetic", "kind_of_order_is_decided_in_this_method": false}, "notes_on_the_results": {"notes": ["The plasma frequency is 0.96 eV at 9° from [101], 0.93 along b and 0.89 at 9° from [10−1], with a root mean square of 0.93.", "The resistivity times λ is 65.2 × 10⁻¹⁶ Ω m² at 4° from the normal to the bc plane, 70.5 along b and 72.1 at 4° from c, with a harmonic mean of 69.1.", "The mean plasma frequency is 0.56 eV for the majority spin and 0.74 eV for the minority spin, which add in squares. In these sums the two spins have 1.98 and 0.03 states per eV and atom, with root-mean-square velocities of 0.40 and 4.06 × 10⁵ m/s. With one relaxation time, the current's spin polarisation is 27%, in favour of the minority spin.", "The remaining notes are on the crystal's structure and ground state.", "The magnetic order is undecided, since the lowest states are too close to rank with confidence."]}, "run_times": {"this_property": ["r²SCAN+rVV10 single point with band energies, 5 runs (12 atoms, 288 k-points, spin-polarised): from 32 s (bands at 320 k-points) to 4.5 min (bands at 595 k-points) on 16 vCPUs, summing to 8.9 min.", "BoltzTraP2, band interpolation and Boltzmann transport, 3 runs (12 atoms, 11 bands): from 3 s (88 irreducible k-points) to 4 s (595 irreducible k-points) on 4 vCPUs (Intel Xeon), summing to 10 s.", "Together these used 2.4 vCPU-hours."]}}